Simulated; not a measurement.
{"series": "dissociative adsorption, as the site changes (reaction: SiHCl₃(g) → SiHCl₂* + Cl*; crystal: Si; face: (001)-2×1; cover of the other sites: H)", "what_changes": "the site", "about": "These values are gathered from the members' own records, and the series may have further members that aren't given here. A pair of members is compared in the methods that have both. The methods disagree on it if two put it in opposite orders, each by more than any stated margin, and it's otherwise too close to tell if one is within that margin. Signs are counted likewise. A percentage is null where the mean size is within the margin. Agreement between methods doesn't show that they're right.", "quantities": [{"quantity": "the barrier from the lowest earlier minimum on the surface to the saddle, in eV", "methods_and_checks": [{"for": ["at neighbouring atoms of two dimers in one row (bare Si and bare Si)"], "about": "Plane-wave PAW DFT on slabs in the DFT code, with no zero-point terms. A learned potential proposed the structures, r²SCAN+rVV10 converged them, and any other method is a single point on those. This sort of step missed our check against measurements. Against 3 measured activation energies of hydrides' and HCl's sticking on Si(001) and Ge(001), with zero-point terms added and the lowest of our mechanisms for each, r²SCAN+rVV10 was off by 0.33 eV on average (98% of their mean size), and too low in each. On the same structures the error was 0.26 eV (77%) in HSE06-D3(BJ), 0.21 eV (62%) in rev-vdW-DF2, 0.19 eV (57%) in RPBE. An apparent activation energy of sticking is only a rough measure of the saddle's energy from the gas. RPBE has no dispersion term, so can put a state that dispersion binds, as it does a large adsorbed molecule, far too high. The methods' agreement is therefore also counted without it."}, {"for": ["at the two atoms of one dimer (bare Si and bare Si)"], "about": "Plane-wave PAW DFT on slabs in the DFT code, with no zero-point terms. A learned potential proposed the structures, r²SCAN+rVV10 converged them, and any other method is a single point on those. This sort of step missed our check against measurements. Against 3 measured activation energies of hydrides' and HCl's sticking on Si(001) and Ge(001), with zero-point terms added and the lowest of our mechanisms for each, r²SCAN+rVV10 was off by 0.33 eV on average (98% of their mean size), and too low in each. On the same structures the error was 0.26 eV (77%) in HSE06-D3(BJ), 0.21 eV (62%) in rev-vdW-DF2, 0.19 eV (57%) in RPBE. An apparent activation energy of sticking is only a rough measure of the saddle's energy from the gas. RPBE has no dispersion term, so can put a state that dispersion binds, as it does a large adsorbed molecule, far too high. The methods' agreement is therefore also counted without it. A value “on a cluster” is a hybrid's on the slab, corrected to the named method on a cluster that is cut from it, and so isn't independent of that hybrid's."}], "members": [{"member": "at neighbouring atoms of two dimers in one row (bare Si and bare Si)", "r²SCAN+rVV10": 0.38, "HSE06-D3(BJ)": 0.36, "rev-vdW-DF2": 0.16, "RPBE": 0.29}, {"member": "at the two atoms of one dimer (bare Si and bare Si)", "r²SCAN+rVV10": 0.18, "HSE06-D3(BJ)": 0.14, "rev-vdW-DF2": 0.19, "RPBE": 0.27, "ωB97M-V on a cluster": 0.2}], "agreement": {"margin": 0.03, "all methods but RPBE and ωB97M-V on a cluster": {"on_each_member's_sign": {"agree": 2, "disagree": 0}, "on_each_pair's_order": {"agree": 0, "disagree": 0, "too_close_to_tell": 1}}, "all methods": {"on_each_member's_sign": {"agree": 2, "disagree": 0}, "on_each_pair's_order": {"agree": 0, "disagree": 0, "too_close_to_tell": 1}}, "HSE06-D3(BJ) against r²SCAN+rVV10": {"on_each_member's_sign": {"agree": 2, "disagree": 0}, "on_each_pair's_order": {"agree": 1, "disagree": 0}, "mean_difference": -0.03, "mean_absolute_difference_as_percent_of_the_mean_size": 10.7, "mean_absolute_difference_in_changes_between_members_as_percent_of_their_mean_size": 10.0}, "rev-vdW-DF2 against r²SCAN+rVV10": {"on_each_member's_sign": {"agree": 2, "disagree": 0}, "on_each_pair's_order": {"agree": 0, "disagree": 0, "too_close_to_tell": 1}, "mean_difference": -0.105, "mean_absolute_difference_as_percent_of_the_mean_size": 41.1, "mean_absolute_difference_in_changes_between_members_as_percent_of_their_mean_size": 115.0}, "RPBE against r²SCAN+rVV10": {"on_each_member's_sign": {"agree": 2, "disagree": 0}, "on_each_pair's_order": {"agree": 0, "disagree": 0, "too_close_to_tell": 1}, "mean_difference": 0.0, "mean_absolute_difference_as_percent_of_the_mean_size": 32.1, "mean_absolute_difference_in_changes_between_members_as_percent_of_their_mean_size": 90.0}}}, {"quantity": "the largest rise on the whole way from the reactants to the products, any desorption included, in eV", "methods_and_checks": [{"for": ["at neighbouring atoms of two dimers in one row (bare Si and bare Si)"], "about": "Plane-wave PAW DFT on slabs in the DFT code, with no zero-point terms. A learned potential proposed the structures, r²SCAN+rVV10 converged them, and any other method is a single point on those. This sort of step missed our check against measurements. Against 3 measured activation energies of hydrides' and HCl's sticking on Si(001) and Ge(001), with zero-point terms added and the lowest of our mechanisms for each, r²SCAN+rVV10 was off by 0.33 eV on average (98% of their mean size), and too low in each. On the same structures the error was 0.26 eV (77%) in HSE06-D3(BJ), 0.21 eV (62%) in rev-vdW-DF2, 0.19 eV (57%) in RPBE. An apparent activation energy of sticking is only a rough measure of the saddle's energy from the gas. RPBE has no dispersion term, so can put a state that dispersion binds, as it does a large adsorbed molecule, far too high. The methods' agreement is therefore also counted without it."}, {"for": ["at the two atoms of one dimer (bare Si and bare Si)"], "about": "Plane-wave PAW DFT on slabs in the DFT code, with no zero-point terms. A learned potential proposed the structures, r²SCAN+rVV10 converged them, and any other method is a single point on those. This sort of step missed our check against measurements. Against 3 measured activation energies of hydrides' and HCl's sticking on Si(001) and Ge(001), with zero-point terms added and the lowest of our mechanisms for each, r²SCAN+rVV10 was off by 0.33 eV on average (98% of their mean size), and too low in each. On the same structures the error was 0.26 eV (77%) in HSE06-D3(BJ), 0.21 eV (62%) in rev-vdW-DF2, 0.19 eV (57%) in RPBE. An apparent activation energy of sticking is only a rough measure of the saddle's energy from the gas. RPBE has no dispersion term, so can put a state that dispersion binds, as it does a large adsorbed molecule, far too high. The methods' agreement is therefore also counted without it. A value “on a cluster” is a hybrid's on the slab, corrected to the named method on a cluster that is cut from it, and so isn't independent of that hybrid's."}], "members": [{"member": "at neighbouring atoms of two dimers in one row (bare Si and bare Si)", "r²SCAN+rVV10": 0.38, "HSE06-D3(BJ)": 0.36, "rev-vdW-DF2": 0.16, "RPBE": 0.54}, {"member": "at the two atoms of one dimer (bare Si and bare Si)", "r²SCAN+rVV10": 0.18, "HSE06-D3(BJ)": 0.14, "rev-vdW-DF2": 0.19, "RPBE": 0.43, "ωB97M-V on a cluster": 0.2}], "agreement": {"margin": 0.03, "all methods but RPBE and ωB97M-V on a cluster": {"on_each_member's_sign": {"agree": 2, "disagree": 0}, "on_each_pair's_order": {"agree": 0, "disagree": 0, "too_close_to_tell": 1}}, "all methods": {"on_each_member's_sign": {"agree": 2, "disagree": 0}, "on_each_pair's_order": {"agree": 0, "disagree": 0, "too_close_to_tell": 1}}, "HSE06-D3(BJ) against r²SCAN+rVV10": {"on_each_member's_sign": {"agree": 2, "disagree": 0}, "on_each_pair's_order": {"agree": 1, "disagree": 0}, "mean_difference": -0.03, "mean_absolute_difference_as_percent_of_the_mean_size": 10.7, "mean_absolute_difference_in_changes_between_members_as_percent_of_their_mean_size": 10.0}, "rev-vdW-DF2 against r²SCAN+rVV10": {"on_each_member's_sign": {"agree": 2, "disagree": 0}, "on_each_pair's_order": {"agree": 0, "disagree": 0, "too_close_to_tell": 1}, "mean_difference": -0.105, "mean_absolute_difference_as_percent_of_the_mean_size": 41.1, "mean_absolute_difference_in_changes_between_members_as_percent_of_their_mean_size": 115.0}, "RPBE against r²SCAN+rVV10": {"on_each_member's_sign": {"agree": 2, "disagree": 0}, "on_each_pair's_order": {"agree": 1, "disagree": 0}, "mean_difference": 0.205, "mean_absolute_difference_as_percent_of_the_mean_size": 73.2, "mean_absolute_difference_in_changes_between_members_as_percent_of_their_mean_size": 45.0}}}, {"quantity": "the saddle's energy from the gas, in eV", "methods_and_checks": [{"for": ["at neighbouring atoms of two dimers in one row (bare Si and bare Si)"], "about": "Plane-wave PAW DFT on slabs in the DFT code, with no zero-point terms. A learned potential proposed the structures, r²SCAN+rVV10 converged them, and any other method is a single point on those. This sort of step missed our check against measurements. Against 3 measured activation energies of hydrides' and HCl's sticking on Si(001) and Ge(001), with zero-point terms added and the lowest of our mechanisms for each, r²SCAN+rVV10 was off by 0.33 eV on average (98% of their mean size), and too low in each. On the same structures the error was 0.26 eV (77%) in HSE06-D3(BJ), 0.21 eV (62%) in rev-vdW-DF2, 0.19 eV (57%) in RPBE. An apparent activation energy of sticking is only a rough measure of the saddle's energy from the gas. RPBE has no dispersion term, so can put a state that dispersion binds, as it does a large adsorbed molecule, far too high. The methods' agreement is therefore also counted without it."}, {"for": ["at the two atoms of one dimer (bare Si and bare Si)"], "about": "Plane-wave PAW DFT on slabs in the DFT code, with no zero-point terms. A learned potential proposed the structures, r²SCAN+rVV10 converged them, and any other method is a single point on those. This sort of step missed our check against measurements. Against 3 measured activation energies of hydrides' and HCl's sticking on Si(001) and Ge(001), with zero-point terms added and the lowest of our mechanisms for each, r²SCAN+rVV10 was off by 0.33 eV on average (98% of their mean size), and too low in each. On the same structures the error was 0.26 eV (77%) in HSE06-D3(BJ), 0.21 eV (62%) in rev-vdW-DF2, 0.19 eV (57%) in RPBE. An apparent activation energy of sticking is only a rough measure of the saddle's energy from the gas. RPBE has no dispersion term, so can put a state that dispersion binds, as it does a large adsorbed molecule, far too high. The methods' agreement is therefore also counted without it. A value “on a cluster” is a hybrid's on the slab, corrected to the named method on a cluster that is cut from it, and so isn't independent of that hybrid's."}], "members": [{"member": "at neighbouring atoms of two dimers in one row (bare Si and bare Si)", "r²SCAN+rVV10": -0.01, "HSE06-D3(BJ)": -0.23, "rev-vdW-DF2": -0.26, "RPBE": 0.54}, {"member": "at the two atoms of one dimer (bare Si and bare Si)", "r²SCAN+rVV10": -0.18, "HSE06-D3(BJ)": -0.39, "rev-vdW-DF2": -0.19, "RPBE": 0.43, "ωB97M-V on a cluster": -0.29}], "agreement": {"margin": 0.03, "all methods but RPBE and ωB97M-V on a cluster": {"on_each_member's_sign": {"agree": 1, "disagree": 0, "too_close_to_tell": 1}, "on_each_pair's_order": {"agree": 0, "disagree": 1}}, "all methods": {"on_each_member's_sign": {"agree": 0, "disagree": 2}, "on_each_pair's_order": {"agree": 0, "disagree": 1}}, "HSE06-D3(BJ) against r²SCAN+rVV10": {"on_each_member's_sign": {"agree": 1, "disagree": 0, "too_close_to_tell": 1}, "on_each_pair's_order": {"agree": 1, "disagree": 0}, "mean_difference": -0.215, "mean_absolute_difference_as_percent_of_the_mean_size": 226.3, "mean_absolute_difference_in_changes_between_members_as_percent_of_their_mean_size": 5.9}, "rev-vdW-DF2 against r²SCAN+rVV10": {"on_each_member's_sign": {"agree": 1, "disagree": 0, "too_close_to_tell": 1}, "on_each_pair's_order": {"agree": 0, "disagree": 1}, "mean_difference": -0.13, "mean_absolute_difference_as_percent_of_the_mean_size": 136.8, "mean_absolute_difference_in_changes_between_members_as_percent_of_their_mean_size": 141.2}, "RPBE against r²SCAN+rVV10": {"on_each_member's_sign": {"agree": 0, "disagree": 1, "too_close_to_tell": 1}, "on_each_pair's_order": {"agree": 1, "disagree": 0}, "mean_difference": 0.58, "mean_absolute_difference_as_percent_of_the_mean_size": 610.5, "mean_absolute_difference_in_changes_between_members_as_percent_of_their_mean_size": 35.3}}}, {"quantity": "the adsorption energy, in eV", "methods_and_checks": [{"for": ["at neighbouring atoms of two dimers in one row (bare Si and bare Si)"], "about": "Plane-wave PAW DFT on slabs in the DFT code, with no zero-point terms. A learned potential proposed the structures, r²SCAN+rVV10 converged them, and any other method is a single point on those. This sort of step missed our check against measurements. Against 3 measured activation energies of hydrides' and HCl's sticking on Si(001) and Ge(001), with zero-point terms added and the lowest of our mechanisms for each, r²SCAN+rVV10 was off by 0.33 eV on average (98% of their mean size), and too low in each. On the same structures the error was 0.26 eV (77%) in HSE06-D3(BJ), 0.21 eV (62%) in rev-vdW-DF2, 0.19 eV (57%) in RPBE. An apparent activation energy of sticking is only a rough measure of the saddle's energy from the gas. RPBE has no dispersion term, so can put a state that dispersion binds, as it does a large adsorbed molecule, far too high. The methods' agreement is therefore also counted without it."}, {"for": ["at the two atoms of one dimer (bare Si and bare Si)"], "about": "Plane-wave PAW DFT on slabs in the DFT code, with no zero-point terms. A learned potential proposed the structures, r²SCAN+rVV10 converged them, and any other method is a single point on those. This sort of step missed our check against measurements. Against 3 measured activation energies of hydrides' and HCl's sticking on Si(001) and Ge(001), with zero-point terms added and the lowest of our mechanisms for each, r²SCAN+rVV10 was off by 0.33 eV on average (98% of their mean size), and too low in each. On the same structures the error was 0.26 eV (77%) in HSE06-D3(BJ), 0.21 eV (62%) in rev-vdW-DF2, 0.19 eV (57%) in RPBE. An apparent activation energy of sticking is only a rough measure of the saddle's energy from the gas. RPBE has no dispersion term, so can put a state that dispersion binds, as it does a large adsorbed molecule, far too high. The methods' agreement is therefore also counted without it. A value “on a cluster” is a hybrid's on the slab, corrected to the named method on a cluster that is cut from it, and so isn't independent of that hybrid's."}], "members": [{"member": "at neighbouring atoms of two dimers in one row (bare Si and bare Si)", "r²SCAN+rVV10": -0.39, "HSE06-D3(BJ)": -0.59, "rev-vdW-DF2": -0.42, "RPBE": 0.24}, {"member": "at the two atoms of one dimer (bare Si and bare Si)", "r²SCAN+rVV10": -0.36, "HSE06-D3(BJ)": -0.52, "rev-vdW-DF2": -0.38, "RPBE": 0.15, "ωB97M-V on a cluster": -0.5}], "agreement": {"margin": 0.03, "all methods but RPBE and ωB97M-V on a cluster": {"on_each_member's_sign": {"agree": 2, "disagree": 0}, "on_each_pair's_order": {"agree": 0, "disagree": 0, "too_close_to_tell": 1}}, "all methods": {"on_each_member's_sign": {"agree": 0, "disagree": 2}, "on_each_pair's_order": {"agree": 0, "disagree": 1}}, "HSE06-D3(BJ) against r²SCAN+rVV10": {"on_each_member's_sign": {"agree": 2, "disagree": 0}, "on_each_pair's_order": {"agree": 0, "disagree": 0, "too_close_to_tell": 1}, "mean_difference": -0.18, "mean_absolute_difference_as_percent_of_the_mean_size": 48.0, "mean_absolute_difference_in_changes_between_members_as_percent_of_their_mean_size": 133.3}, "rev-vdW-DF2 against r²SCAN+rVV10": {"on_each_member's_sign": {"agree": 2, "disagree": 0}, "on_each_pair's_order": {"agree": 0, "disagree": 0, "too_close_to_tell": 1}, "mean_difference": -0.025, "mean_absolute_difference_as_percent_of_the_mean_size": 6.7, "mean_absolute_difference_in_changes_between_members_as_percent_of_their_mean_size": 33.3}, "RPBE against r²SCAN+rVV10": {"on_each_member's_sign": {"agree": 0, "disagree": 2}, "on_each_pair's_order": {"agree": 0, "disagree": 0, "too_close_to_tell": 1}, "mean_difference": 0.57, "mean_absolute_difference_as_percent_of_the_mean_size": 152.0, "mean_absolute_difference_in_changes_between_members_as_percent_of_their_mean_size": 400.0}}}, {"quantity": "the reaction energy, in eV", "methods_and_checks": [{"for": ["at neighbouring atoms of two dimers in one row (bare Si and bare Si)"], "about": "Plane-wave PAW DFT on slabs in the DFT code, with no zero-point terms. A learned potential proposed the structures, r²SCAN+rVV10 converged them, and any other method is a single point on those. This sort of step missed our check against measurements. Against 3 measured activation energies of hydrides' and HCl's sticking on Si(001) and Ge(001), with zero-point terms added and the lowest of our mechanisms for each, r²SCAN+rVV10 was off by 0.33 eV on average (98% of their mean size), and too low in each. On the same structures the error was 0.26 eV (77%) in HSE06-D3(BJ), 0.21 eV (62%) in rev-vdW-DF2, 0.19 eV (57%) in RPBE. An apparent activation energy of sticking is only a rough measure of the saddle's energy from the gas. RPBE has no dispersion term, so can put a state that dispersion binds, as it does a large adsorbed molecule, far too high. The methods' agreement is therefore also counted without it."}, {"for": ["at the two atoms of one dimer (bare Si and bare Si)"], "about": "Plane-wave PAW DFT on slabs in the DFT code, with no zero-point terms. A learned potential proposed the structures, r²SCAN+rVV10 converged them, and any other method is a single point on those. This sort of step missed our check against measurements. Against 3 measured activation energies of hydrides' and HCl's sticking on Si(001) and Ge(001), with zero-point terms added and the lowest of our mechanisms for each, r²SCAN+rVV10 was off by 0.33 eV on average (98% of their mean size), and too low in each. On the same structures the error was 0.26 eV (77%) in HSE06-D3(BJ), 0.21 eV (62%) in rev-vdW-DF2, 0.19 eV (57%) in RPBE. An apparent activation energy of sticking is only a rough measure of the saddle's energy from the gas. RPBE has no dispersion term, so can put a state that dispersion binds, as it does a large adsorbed molecule, far too high. The methods' agreement is therefore also counted without it. A value “on a cluster” is a hybrid's on the slab, corrected to the named method on a cluster that is cut from it, and so isn't independent of that hybrid's."}], "members": [{"member": "at neighbouring atoms of two dimers in one row (bare Si and bare Si)", "r²SCAN+rVV10": -2.54, "HSE06-D3(BJ)": -2.81, "rev-vdW-DF2": -2.59, "RPBE": -1.81}, {"member": "at the two atoms of one dimer (bare Si and bare Si)", "r²SCAN+rVV10": -2.49, "HSE06-D3(BJ)": -2.73, "rev-vdW-DF2": -2.35, "RPBE": -1.51}], "agreement": {"margin": 0.03, "all methods but RPBE": {"on_each_member's_sign": {"agree": 2, "disagree": 0}, "on_each_pair's_order": {"agree": 1, "disagree": 0}}, "all methods": {"on_each_member's_sign": {"agree": 2, "disagree": 0}, "on_each_pair's_order": {"agree": 1, "disagree": 0}}, "HSE06-D3(BJ) against r²SCAN+rVV10": {"on_each_member's_sign": {"agree": 2, "disagree": 0}, "on_each_pair's_order": {"agree": 1, "disagree": 0}, "mean_difference": -0.255, "mean_absolute_difference_as_percent_of_the_mean_size": 10.1, "mean_absolute_difference_in_changes_between_members_as_percent_of_their_mean_size": 60.0}, "rev-vdW-DF2 against r²SCAN+rVV10": {"on_each_member's_sign": {"agree": 2, "disagree": 0}, "on_each_pair's_order": {"agree": 1, "disagree": 0}, "mean_difference": 0.045, "mean_absolute_difference_as_percent_of_the_mean_size": 3.8, "mean_absolute_difference_in_changes_between_members_as_percent_of_their_mean_size": 380.0}, "RPBE against r²SCAN+rVV10": {"on_each_member's_sign": {"agree": 2, "disagree": 0}, "on_each_pair's_order": {"agree": 1, "disagree": 0}, "mean_difference": 0.855, "mean_absolute_difference_as_percent_of_the_mean_size": 34.0, "mean_absolute_difference_in_changes_between_members_as_percent_of_their_mean_size": 500.0}}}]}